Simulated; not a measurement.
{"formula": "SrAu3Sn3", "space_group": "Pmmn", "property": "Bader charges", "method": {"name": "r²SCAN, with Bader's analysis of the density", "program": "our DFT code", "known_error": "In our tests on over 100 crystals, our DFT code's and VASP's mean charges of an element differed by 0.01 e in the median, and by about 0.3 e at most, in perchlorates, where our DFT code's match a calculation with all the electrons."}, "notes": ["Sites are numbered by element in the order of the structure's list, and are given only where an element's atoms differ by 0.05 e or more.", "A Bader charge is not an oxidation state: in a salt it's usually smaller, and in an alloy it also counts how the atoms share the space.", "Our own script averages the atoms' charges, and gives any maximum of the density on a bond between two like atoms of a non-metal or metalloid to those atoms.", "Electrons between the atoms, as in an electride, count as an atom's unless the density has a maximum there.", "The values leave out spin–orbit coupling."], "structure": {"origin_choice": 2, "cell": {"a": 4.725, "b": 7.505, "c": 9.514}, "sites": [["Sr", "2a", 0.25, 0.25, 0.2177], ["Au", "2b", 0.25, 0.75, 0.4205], ["Au", "4e", 0.25, 0.0314, 0.9127], ["Sn", "2b", 0.25, 0.75, 0.1133], ["Sn", "4e", 0.25, 0.0412, 0.6205]], "relaxed_in": "r²SCAN", "starting_structure": "a calculated one from the Open Quantum Materials Database"}, "values": {"mean_charges_e": {"Sr": 1.46, "Au": -0.89, "Sn": 0.4}, "charges_of_unlike_sites_e": {"Au1": -1.0, "Au2": -0.83, "Sn1": 0.62, "Sn2": 0.29}, "mean_basin_volumes_Å3": {"Sr": 20.1, "Au": 25.8, "Sn": 23.7}}, "ground_state": {"method": "r²SCAN", "program": "our DFT code", "energy_above_hull_meV_per_atom": 26, "magnetic_order": "none"}, "run_times": {"this_property": ["Our DFT code, r²SCAN single point with Bader charges (14 atoms, 280 k-points): 19 s on 16 vCPUs (AMD EPYC)."]}}